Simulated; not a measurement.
{"formula": "Tl2LaInCl6", "space_group": "P2_1/c", "property": "electric field gradients and quadrupole couplings", "method": {"name": "r²SCAN+rVV10", "program": "dft", "known_error": "In our tests on 74 crystals, 83 quadrupole couplings of various elements lay typically 10% from the measured ones, and within 25% four times in five, though small ones can be far off."}, "notes": ["The gradients are for atoms at rest. Vzz is the tensor's principal value of largest size. A coupling is the size of eQVzz/h, for the isotope's tabulated quadrupole moment Q (Stone, IAEA, INDC(NDS)-0833, 2021). A site's number counts its element's sites in the structure's order.", "Spin–orbit coupling is left out, which can move the gradients at and beside Tl and In. In our tests it moved some heavy elements' by next to nothing, and Bi's in Bi₂Se₃ by over half.", "We haven't compared a gradient at Tl with measurement, so the known error doesn't cover it.", "The remaining notes are on the crystal's structure and ground state.", "Without spin–orbit coupling, the gap in r²SCAN+rVV10 of a halide of Tl or Pb is typically about 10% too narrow.", "With spin–orbit coupling a gap in r²SCAN+rVV10 is usually too narrow, so it needn't be nearer the real one than the gap without."], "values": {"sites": {"Tl": {"Vzz_1e21_V_per_m2": 4.09, "asymmetry": 0.73}, "La": {"Vzz_1e21_V_per_m2": -1.93, "asymmetry": 0.31, "isotope": "139La", "quadrupole_coupling_size_MHz": 9.63, "highest_NQR_line_MHz": 2.04}, "In": {"Vzz_1e21_V_per_m2": 2.32, "asymmetry": 0.54, "isotope": "115In", "quadrupole_coupling_size_MHz": 43.3, "highest_NQR_line_MHz": 7.04}, "Cl1": {"Vzz_1e21_V_per_m2": -2.61, "asymmetry": 0.59, "Vzz_axis": "at 70° to its shortest bond (to La)", "isotope": "35Cl", "quadrupole_coupling_size_MHz": 5.15, "highest_NQR_line_MHz": 2.72}, "Cl2": {"Vzz_1e21_V_per_m2": 2.84, "asymmetry": 0.5, "Vzz_axis": "towards a neighbouring La", "isotope": "35Cl", "quadrupole_coupling_size_MHz": 5.6, "highest_NQR_line_MHz": 2.92}, "Cl3": {"Vzz_1e21_V_per_m2": 1.73, "asymmetry": 0.33, "Vzz_axis": "at 35° to its shortest bond (to La)", "isotope": "35Cl", "quadrupole_coupling_size_MHz": 3.42, "highest_NQR_line_MHz": 1.74}}}, "structure": {"cell": {"a": 7.257, "b": 8.346, "c": 12.149, "beta": 120.26}, "sites": [["Tl", "4e", 0.3026, 0.0907, 0.7568], ["La", "2a", 0, 0, 0], ["In", "2d", 0.5, 0, 0.5], ["Cl", "4e", 0.0839, 0.0681, 0.2456], ["Cl", "4e", 0.2299, 0.7151, 0.0786], ["Cl", "4e", 0.3711, 0.1607, 0.0484]], "relaxed_in": "r²SCAN+rVV10", "starting_structure": "a calculated one from the Alexandria database"}, "ground_state": {"method": "r²SCAN+rVV10", "program": "dft", "energy_above_hull_meV_per_atom": 78, "magnetic_order": "none"}, "notes_on_the_results": {"notes": ["By Löwdin's projections, Cl1's p orbital along the axis of Vzz holds 1.86 electrons, and the two across it 1.79 each on average; Cl2's p orbital along the axis of Vzz holds 1.76 electrons, and the two across it 1.85 each on average; Cl3's p orbital along the axis of Vzz holds 1.78 electrons, and the two across it 1.83 each on average. These counts move charge from anions to cations, so they compare only between sites with like neighbours, and to about 0.03 electron. In our tests an imbalance of under 0.2 electron followed the gradient poorly."]}, "run_times": {"this_property": ["r²SCAN+rVV10 single point with electric field gradients (20 atoms, 60 k-points): 8 s on 16 vCPUs (AMD EPYC).", "r²SCAN+rVV10 single point (20 atoms, 60 k-points): 10 s on 16 vCPUs (AMD EPYC).", "Together these used 4.8 vCPU-minutes."]}}